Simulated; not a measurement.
{"formula": "La2Ir3AgSn4", "space_group": "P-4m2", "property": "plasma frequency and Fermi velocity", "method": {"name": "r²SCAN", "program": "The DFT code and BoltzTraP2 26.3.1", "known_error": "In our tests on 28 metals, its plasma frequencies missed the measured ones by 13% in the median and were mostly too high, most of all in the magnets Fe and FeSn, at 1.7 and 2.6 times the measured."}, "notes": ["BoltzTraP2 interpolated the bands from 228 irreducible k-points. The sums over the Fermi surface are at 300 K, without spin–orbit coupling. The plasma frequency is Drude's, unscreened. All electrons are taken to have one mean free path λ, which isn't calculated. Correlations that make electrons heavier are left out."], "values": {"plasma_frequency_eV": 3.76, "rms_fermi_velocity_1e5_m_per_s": 4.82, "resistivity_times_mean_free_path_1e-16_ohm_m2": 17.9, "lowest_plasma_frequency_eV": 1.9, "highest_plasma_frequency_eV": 4.41, "resistivity_times_mean_free_path_along_best_axis_1e-16_ohm_m2": 13.0, "resistivity_times_mean_free_path_along_worst_axis_1e-16_ohm_m2": 69.4}, "structure": {"cell": {"a": 4.561, "c": 10.844}, "sites": [["La", "2g", 0, 0.5, 0.2556], ["Ir", "1a", 0, 0, 0], ["Ir", "2g", 0, 0.5, 0.6278], ["Ag", "1b", 0.5, 0.5, 0], ["Sn", "1c", 0.5, 0.5, 0.5], ["Sn", "1d", 0, 0, 0.5], ["Sn", "2g", 0, 0.5, 0.866]], "relaxed_in": "r²SCAN", "starting_structure": "a calculated one from the Alexandria database"}, "ground_state": {"method": "r²SCAN", "program": "dft", "energy_above_hull_meV_per_atom": 40, "magnetic_order": "none"}, "notes_on_the_results": {"notes": ["The plasma frequency is 4.41 eV in the ab plane and 1.90 along c, with a root mean square of 3.76. On their own k-mesh, these sums have 0.53 states per eV and atom at the Fermi level.", "The resistivity times λ is 13.0 × 10⁻¹⁶ Ω m² in the ab plane and 69.4 along c, with a harmonic mean of 17.9."]}, "run_times": {"this_property": ["r²SCAN single point with band energies (10 atoms, 196 k-points, bands at 40 k-points): 27 s on 4 vCPUs (Intel Xeon).", "r²SCAN single point with band energies, 4 runs (10 atoms, 196 k-points): from 13 s (bands at 105 k-points) to 38 s (bands at 320 k-points) on 16 vCPUs (AMD EPYC), summing to 1.7 min.", "BoltzTraP2, band interpolation and Boltzmann transport, 3 runs (10 atoms): from 3 s (8 bands, 105 irreducible k-points) to 5 s (8 bands, 228 irreducible k-points) on 4 vCPUs (Intel Xeon), summing to 12 s.", "Together these used 30 vCPU-minutes."]}}